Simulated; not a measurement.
{"formula": "C20H22N4O6S2", "space_group": "P-1", "property": "refractive index and optical absorption", "method": {"name": "r²SCAN+rVV10 by independent particles, moved to HSE06's gap, without excitons, local fields, phonons or spin–orbit coupling", "program": "dft", "known_error": "In our tests on three crystals of molecules or rare-gas atoms the refractive index was 6 to 9% too high, partly because their relaxed cells are denser than the measured ones."}, "notes": ["Local fields, which are strong in a molecule or a molecular ion, would lower the index most along its bonds, and can halve the birefringence, though they hardly changed a carbonate's.", "The onsets rest on HSE06's gap, which is too narrow in such crystals, and leave out excitons, which lower a real edge and so take back much of that error, or reverse it. In our two tests, that gap lay 0.3 and 0.4 eV above the measured edge of absorption."], "caution": "The crystal's structure or ground state is in some doubt; see the notes after the results.", "structure": {"cell": {"a": 6.239, "b": 7.94, "c": 11.321, "alpha": 72.42, "beta": 82.5, "gamma": 84.44}, "sites": [["C", "2i", 0.0502, 0.2122, 0.1288], ["C", "2i", 0.057, 0.3167, 0.9045], ["C", "2i", 0.1286, 0.7721, 0.0873], ["C", "2i", 0.1337, 0.8767, 0.8635], ["C", "2i", 0.1469, 0.31, 0.0126], ["C", "2i", 0.1833, 0.2272, 0.4613], ["C", "2i", 0.2227, 0.7633, 0.2036], ["C", "2i", 0.224, 0.8689, 0.9711], ["C", "2i", 0.336, 0.4094, 0.0059], ["C", "2i", 0.3981, 0.6938, 0.6003], ["H", "2i", 0.0474, 0.2001, 0.5339], ["H", "2i", 0.122, 0.207, 0.2119], ["H", "2i", 0.1295, 0.3917, 0.814], ["H", "2i", 0.1432, 0.3435, 0.3849], ["H", "2i", 0.2084, 0.9534, 0.7739], ["H", "2i", 0.2383, 0.1125, 0.4286], ["H", "2i", 0.2512, 0.6635, 0.5705], ["H", "2i", 0.3672, 0.9391, 0.9646], ["H", "2i", 0.3784, 0.8176, 0.6248], ["H", "2i", 0.4493, 0.5842, 0.6778], ["H", "2i", 0.4447, 0.8609, 0.2639], ["O", "2i", 0.1498, 0.676, 0.3074], ["O", "2i", 0.3921, 0.86, 0.1824], ["O", "2i", 0.467, 0.1093, 0.6249], ["N", "2i", 0.4059, 0.41, 0.1134], ["N", "2i", 0.428, 0.4983, 0.893], ["S", "2i", 0.3996, 0.2817, 0.5294]], "relaxed_in": "r²SCAN+rVV10", "starting_structure": "a measured one from the Crystallography Open Database"}, "values": {"refractive_index_at_long_wavelengths": 1.75, "electronic_permittivity": 3.08, "refractive_index_at_589_nm": 1.81, "refractive_index_at_589_nm_by_polarisation": {"at 36° from b": 1.53, "nearly perpendicular to the ab plane": 1.84, "at 30° from a": 2.01}, "birefringence_at_long_wavelengths": 0.418, "birefringence_at_589_nm": 0.484, "abbe_number": 18, "onset_of_direct_absorption_at_1_per_μm_eV": 3.13, "onset_above_band_gap_eV": 0.01, "onset_of_direct_absorption_at_10_per_μm_eV": 4.24, "direct_absorption_at_589_nm_per_μm": 0, "efficiency_of_an_ideal_solar_cell_0.5_μm_thick_by_direct_absorption_percent": 0.9}, "ground_state": {"method": "r²SCAN+rVV10", "program": "dft", "energy_above_hull_meV_per_atom": 259, "magnetic_order": "none"}, "notes_on_the_results": {"notes": ["Every transition is moved up by 1.36 eV, which makes the least direct gap 3.13 eV, as in HSE06. That is also its band gap, to within 0.02 eV.", "The transition across r²SCAN+rVV10's least direct gap, at Γ, is weak: its Kane energy 2|p|²/m is 0.02 eV, as a mean over polarisations. The first transition at that point whose mean Kane energy is 1 eV or more lies 1.32 eV higher.", "Some polarisation reaches 1 per μm at 3.13 eV, and each has done so by 4.12 eV. But they don't all reach it at once until 4.64 eV.", "Up to 10 eV, the mean ε₂, smoothed by 0.1 eV, has 5 peaks, of which the lowest in energy and the most prominent are 4.8 at 4.5 eV, 2.1 at 5.6 eV, 2.5 at 6.4 eV and 2.0 at 7.1 eV.", "Sunlight (AM1.5G) offers 1.3 mA/cm² above the band gap of 3.12 eV, of which a film 500 nm thick on a mirror, with no reflection at its front, absorbs 0.3. With only the radiative loss of a perfect absorber with that gap, a film's efficiency would be 0.9%.", "The remaining notes are on the crystal's structure and ground state.", "In our tests on crystals of molecules, so narrow a gap in r²SCAN+rVV10 was typically 25 to 40% narrower than HSE06's, which may itself be too narrow."]}, "run_times": {"this_property": ["HSE06 single point with band energies (54 atoms, 24 k-points, bands at 5 k-points): 42 s on 32 vCPUs (Intel Xeon).", "r²SCAN+rVV10 single point with independent-particle optics (54 atoms, 36 k-points, 18-point k-mesh for the optics, 214 bands, k·p interpolation between the k-points): 23 s on 16 vCPUs (AMD EPYC).", "r²SCAN+rVV10 single point with independent-particle optics (54 atoms, 36 k-points, 1 k-point for the optics, 70 empty bands): 35 s on 16 vCPUs (Intel Xeon).", "Together these used 38 vCPU-minutes."]}}